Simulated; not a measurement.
{"formula": "AcPdGa", "space_group": "P-6m2", "property": "plasma frequency and Fermi velocity", "method": {"name": "r²SCAN", "program": "The DFT code and BoltzTraP2 26.3.1", "known_error": "In our tests on 28 metals, its plasma frequencies missed the measured ones by 13% in the median and were mostly too high, most of all in the magnets Fe and FeSn, at 1.7 and 2.6 times the measured."}, "notes": ["BoltzTraP2 interpolated the bands from 243 irreducible k-points. The sums over the Fermi surface are at 300 K, without spin–orbit coupling. The plasma frequency is Drude's, unscreened. All electrons are taken to have one mean free path λ, which isn't calculated. Correlations that make electrons heavier are left out."], "structure": {"cell": {"a": 4.512, "c": 4.254}, "sites": [["Ac", "1a", 0, 0, 0], ["Pd", "1d", "1/3", "2/3", 0.5], ["Ga", "1f", "2/3", "1/3", 0.5]], "relaxed_in": "r²SCAN", "starting_structure": "a calculated one from the Alexandria database"}, "values": {"plasma_frequency_eV": 4.87, "rms_fermi_velocity_1e5_m_per_s": 5.78, "resistivity_times_mean_free_path_1e-16_ohm_m2": 12.9, "lowest_plasma_frequency_eV": 4.51, "highest_plasma_frequency_eV": 5.04, "resistivity_times_mean_free_path_along_best_axis_1e-16_ohm_m2": 11.8, "resistivity_times_mean_free_path_along_worst_axis_1e-16_ohm_m2": 13.6}, "ground_state": {"method": "r²SCAN", "program": "dft", "energy_above_hull_meV_per_atom": 0, "magnetic_order": "none"}, "notes_on_the_results": {"notes": ["The plasma frequency is 5.04 eV in the ab plane and 4.51 along c, with a root mean square of 4.87. On their own k-mesh, these sums have 0.68 states per eV and atom at the Fermi level.", "The resistivity times λ is 13.6 × 10⁻¹⁶ Ω m² in the ab plane and 11.8 along c, with a harmonic mean of 12.9."]}, "run_times": {"this_property": ["r²SCAN single point with band energies, 3 runs (3 atoms, 9×9×9 k-mesh): from 31 s (bands at 84 k-points) to 58 s (bands at 320 k-points) on 4 vCPUs (Intel Xeon), summing to 2.0 min.", "BoltzTraP2, band interpolation and Boltzmann transport, 2 runs (3 atoms, 4 bands): 10 s (243 irreducible k-points) and 12 s (84 irreducible k-points) on 4 vCPUs (AMD EPYC).", "Together these used 9.7 vCPU-minutes."]}}